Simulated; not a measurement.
{"formula": "TiRhZn2", "space_group": "F-43m", "property": "plasma frequency and Fermi velocity", "method": {"name": "r²SCAN", "program": "The DFT code and BoltzTraP2 26.3.1", "known_error": "In our tests on 28 metals, its plasma frequencies missed the measured ones by 13% in the median and were mostly too high, most of all in the magnets Fe and FeSn, at 1.7 and 2.6 times the measured."}, "notes": ["BoltzTraP2 interpolated the bands from 120 irreducible k-points. The sums over the Fermi surface are at 300 K, without spin–orbit coupling. The plasma frequency is Drude's, unscreened. All electrons are taken to have one mean free path λ, which isn't calculated. Correlations that make electrons heavier are left out."], "values": {"plasma_frequency_eV": 4.15, "rms_fermi_velocity_1e5_m_per_s": 3.58, "resistivity_times_mean_free_path_1e-16_ohm_m2": 10.4}, "structure": {"cell": {"a": 6.095}, "sites": [["Ti", "4a", 0, 0, 0], ["Rh", "4c", 0.25, 0.25, 0.25], ["Zn", "4b", 0.5, 0.5, 0.5], ["Zn", "4d", 0.75, 0.75, 0.75]], "relaxed_in": "r²SCAN", "starting_structure": "a calculated one from the Open Quantum Materials Database"}, "ground_state": {"method": "r²SCAN", "program": "dft", "energy_above_hull_meV_per_atom": 94, "magnetic_order": "none"}, "notes_on_the_results": {"notes": ["On their own k-mesh, these sums have 0.73 states per eV and atom at the Fermi level."]}, "run_times": {"this_property": ["r²SCAN single point with band energies, 3 runs (4 atoms, 9×9×9 k-mesh): from 17 s (bands at 56 k-points) to 21 s (bands at 120 k-points) on 4 vCPUs (Intel Xeon), summing to 57 s.", "BoltzTraP2, band interpolation and Boltzmann transport, 2 runs (4 atoms, 4 bands): 4 s (56 irreducible k-points) and 4 s (120 irreducible k-points) on 4 vCPUs (AMD EPYC).", "Together these used 4.3 vCPU-minutes."]}}